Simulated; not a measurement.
{"formula": "Ca2ZnCrN4", "space_group": "Pmn2_1", "property": "band gap under pressure", "method": {"name": "r²SCAN, from cells of slightly less and more volume with the shape and atoms relaxed, at 0 K", "program": "dft", "known_error": "In our tests of r²SCAN on nine mostly stiff crystals without moments, the gap's dE/d ln V was on average 1.0 eV from the measured one and its dE/dP 7 meV per GPa, though a soft crystal's error per GPa can be many times that."}, "notes": ["The remaining notes are on the crystal's structure and ground state.", "The gap in r²SCAN is typically 20 to 30% too narrow, by our tests."], "caution": "Some of these results are doubtful; see the notes after them.", "values": {"gap_slope_with_pressure_meV_per_GPa": 8.4, "gap_slope_with_log_volume_eV": -0.99, "least_direct_gap_slope_with_log_volume_eV": -1.14, "hydrostatic_bulk_modulus_GPa": 119}, "structure": {"cell": {"a": 6.658, "b": 5.703, "c": 5.57}, "sites": [["Ca", "4b", 0.2474, 0.2279, 0], ["Zn", "2a", 0, 0.7674, 0.0194], ["Cr", "2a", 0, 0.2055, 0.5236], ["N", "2a", 0, 0.0414, 0.2633], ["N", "2a", 0, 0.9977, 0.7478], ["N", "4b", 0.2215, 0.3647, 0.5513]], "relaxed_in": "r²SCAN", "starting_structure": "a calculated one from the Alexandria database"}, "ground_state": {"method": "r²SCAN", "program": "dft", "energy_above_hull_meV_per_atom": 48, "band_gap_eV": 1.18, "magnetic_order": "none"}, "notes_on_the_results": {"notes": ["With 2% less and more volume (steps of 0.02 in ln V), and the shape and atoms relaxed, the pressure changes by +2.48 and −2.28 GPa, which is a bulk modulus of 119 GPa. Each 1% of volume changes a by 0.30%, b by 0.31% and c by 0.39%.", "The r²SCAN gap changes by +20 meV when squeezed and by −19 meV when stretched, so dE/d ln V is −0.99 eV and dE/dP is 8.4 meV per GPa.", "The least direct gap changes by +23 meV when squeezed and by −23 meV when stretched, so its dE/d ln V is −1.14 eV and its dE/dP is 9.6 meV per GPa.", "In this method a strain lowers the structure's energy, so it is mechanically unstable, and these results are for it with its symmetry kept.", "A slope of under 1 eV in the volume is within the method's error, so even its sign is unsure."]}, "run_times": {"this_property": ["r²SCAN relaxation in a fixed cell, 6 runs (16 atoms, 200 k-points): from 17 s (3 steps) to 26 s (5 steps) on 16 vCPUs (AMD EPYC), summing to 2.1 min.", "r²SCAN single point with band energies, 3 runs (16 atoms, 48 k-points, bands at 44 k-points): 24 to 25 s each on 4 vCPUs (AMD EPYC), summing to 73 s.", "Together these used 39 vCPU-minutes."]}}